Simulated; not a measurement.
{"formula": "Na4Tl3InO8", "space_group": "R-3m", "property": "Bader charges", "method": {"name": "r²SCAN, with Bader's analysis of the density", "program": "our DFT code", "known_error": "In our tests on over 100 crystals, our DFT code's and VASP's mean charges of an element differed by 0.01 e in the median, and by about 0.3 e at most, in perchlorates, where our DFT code's match a calculation with all the electrons."}, "notes": ["Sites are numbered by element in the order of the structure's list, and are given only where an element's atoms differ by 0.05 e or more.", "A Bader charge is not an oxidation state: in a salt it's usually smaller, and in an alloy it also counts how the atoms share the space.", "Our own script averages the atoms' charges, and gives any maximum of the density on a bond between two like atoms of a non-metal or metalloid to those atoms.", "The values leave out spin–orbit coupling.", "The remaining notes are on the crystal's structure and ground state.", "The gap of an oxide of Zn, Cd, In or tetravalent Sn in r²SCAN is often half the real one."], "structure": {"cell": {"a": 6.671, "c": 16.4}, "sites": [["Na", "3a", 0, 0, 0], ["Na", "9e", 0.5, 0, 0], ["Tl", "9d", 0.5, 0, 0.5], ["In", "3b", 0, 0, 0.5], ["O", "6c", 0, 0, 0.2423], ["O", "18h", 0.1612, 0.8388, 0.5738]], "relaxed_in": "r²SCAN", "starting_structure": "a calculated one from the Alexandria database"}, "values": {"mean_charges_e": {"Na": 0.87, "Tl": 1.5, "In": 1.88, "O": -1.23}, "charges_of_unlike_sites_e": {"O1": -1.19, "O2": -1.25}, "mean_basin_volumes_Å3": {"Na": 8.1, "Tl": 15.7, "In": 12.1, "O": 14.9}}, "ground_state": {"method": "r²SCAN", "program": "our DFT code", "energy_above_hull_meV_per_atom": 4, "magnetic_order": "none"}, "run_times": {"this_property": ["Our DFT code, r²SCAN single point with Bader charges (16 atoms, 6×6×6 k-mesh): 15 s on 4 vCPUs (AMD EPYC)."]}}